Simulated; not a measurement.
{"formula": "KBi(NO3)Cl3", "space_group": "P2_1/c", "property": "refractive index and optical absorption", "method": {"name": "r²SCAN by independent particles, moved to HSE06's gap, without excitons, local fields, phonons or spin–orbit coupling", "program": "dft", "known_error": "In our tests on 54 crystals with direct gaps over 1.2 eV, it missed the refractive index measured below the gap by 3% on average, while Abbe numbers were about a quarter too high, and absorption near the edge was often only half the measured."}, "notes": ["If p, d or f levels of Bi form a band edge, spin–orbit coupling mixes them, which can brighten a weak or forbidden transition, though not one that parity forbids.", "The nitrate ion also absorbs light near 4.1 eV, by an excitation within the ion, which a band gap leaves out (in water at 303 nm: Holliman et al., 2017, Sci. Rep. 7, 11105).", "The onsets share the error of HSE06's gap. In our tests on 56 compounds of Tl, Pb or Bi, HSE06 without spin–orbit coupling missed the measured gap by 0.5 eV on average, and was usually too wide.", "Coordinates of k are in the reciprocal axes of the conventional cell.", "The remaining notes are on the crystal's structure and ground state.", "With spin–orbit coupling a gap in r²SCAN is usually too narrow, so it needn't be nearer the real one than the gap without."], "caution": "Some of these results are doubtful; see the notes after them.", "structure": {"cell": {"a": 9.204, "b": 8.69, "c": 9.565, "beta": 103.48}, "sites": [["K", "4e", 0.1396, 0.1025, 0.2982], ["Bi", "4e", 0.3497, 0.5911, 0.2994], ["N", "4e", 0.1746, 0.6997, 0.5415], ["Cl", "4e", 0.1418, 0.0778, 0.641], ["Cl", "4e", 0.3646, 0.1411, 0.9782], ["Cl", "4e", 0.4596, 0.5469, 0.814], ["O", "4e", 0.1151, 0.6244, 0.4322], ["O", "4e", 0.1217, 0.7987, 0.1503], ["O", "4e", 0.2927, 0.7254, 0.0421]], "relaxed_in": "r²SCAN", "starting_structure": "a calculated one from the Materials Project"}, "values": {"refractive_index_at_long_wavelengths": 1.86, "electronic_permittivity": 3.44, "refractive_index_at_589_nm": 1.9, "refractive_index_at_589_nm_by_polarisation": {"along b": 1.87, "at 14° from a": 1.9, "at 27° from c": 1.93}, "birefringence_at_long_wavelengths": 0.053, "birefringence_at_589_nm": 0.057, "abbe_number": 26, "onset_of_direct_absorption_at_1_per_μm_eV": 4.82, "onset_above_band_gap_eV": 0.03, "onset_of_direct_absorption_at_10_per_μm_eV": 5.1, "direct_absorption_at_589_nm_per_μm": 0, "efficiency_of_an_ideal_solar_cell_0.5_μm_thick_by_direct_absorption_percent": 0.0}, "ground_state": {"method": "r²SCAN", "program": "dft", "energy_above_hull_meV_per_atom": 0, "magnetic_order": "none"}, "notes_on_the_results": {"notes": ["Every transition is moved up by 0.87 eV, which makes the least direct gap 4.80 eV, as in HSE06. That is also its band gap, to within 0.02 eV.", "The transition across r²SCAN's least direct gap, at a point near k = (0.4, 0.05, −0.03), is weak: its Kane energy 2|p|²/m is 0.04 eV, as a mean over polarisations. That is summed over the 2 transitions within about 0.03 eV of the lowest. The first transition at that point whose mean Kane energy is 1 eV or more lies 0.95 eV higher.", "The polarisations' onsets lie close together: their spread, from where one reaches 1 per μm to where all do, is 0.04 eV.", "Up to 12 eV, the mean ε₂, smoothed by 0.1 eV, has a peak of 8.4 at 6.7 eV.", "Spin–orbit coupling, which is left out, narrows the least direct gap by 0.80 eV, and may move the onsets by as much.", "The remaining notes are on the crystal's structure and ground state.", "The crystal's relaxation moved far from the starting structure.", "The ground state's band edges weren't searched for again with spin–orbit coupling, so its gap with that may be too wide.", "Without spin–orbit coupling, a wide gap in r²SCAN of an oxide of Bi is typically within about 10% of the measured edge of absorption."]}, "run_times": {"this_property": ["HSE06 single point with band energies (36 atoms, 8 k-points, bands at 5 k-points): 32 s on 32 vCPUs (AMD EPYC).", "r²SCAN single point with independent-particle optics (36 atoms, 24 k-points, 12-point k-mesh for the optics, 277 bands, k·p interpolation between the k-points): 46 s on 16 vCPUs (AMD EPYC).", "r²SCAN single point with independent-particle optics (36 atoms, 24 k-points, 1 k-point for the optics, 74 empty bands): 25 s on 16 vCPUs (AMD EPYC).", "Together these used 36 vCPU-minutes."]}}